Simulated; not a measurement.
{"formula": "YAu6In2", "space_group": "C2/m", "property": "optical response and colour of a metal", "method": {"name": "r²SCAN", "program": "dft", "known_error": "In our tests on 21 metals, its reflectance near 633 nm missed the measured one by 4 percentage points in the median, but by 19 to 28 in copper, TiN and AuAl₂, and in an earlier test by 38 in VN."}, "notes": ["The spectrum is that of independent particles, without local fields or spin–orbit coupling. The free electrons' damping isn't calculated, but taken as 0.1 eV. The transitions between bands are smeared by 0.1 eV, and their lifetimes, which would smooth peaks and dips, are left out.", "A reflectance is a flat surface's at normal incidence, and the colour is that of its mirror reflection in daylight. They and ε are means over polarisations. The film is free-standing and has that mean ε, and the sunlight is AM1.5G. The sphere is far smaller than the wavelength, and a value for a range is a mean over photon energy.", "r²SCAN puts the filled d bands of Au too high, so any transitions from them begin too low, in a true metal by some tenths of an eV.", "The lowest plasmon is taken as the first energy at which ε₁ rises through zero with an ε₂ under 2, or under 5 if that zero is sharp. The strongest peak of energy loss can lie far higher. Over 8 eV ε₁ often grazes zero, so the plasmon can be many eV wide, and another zero could have counted. Its energy hasn't been tested against measurement."], "values": {"unscreened_plasma_energy_of_free_electrons_eV": 4.92, "least_unscreened_plasma_energy_over_polarisations_eV": 4.6, "polarisation_of_plasmon_and_onset": "in the direction in which the crystal conducts best", "lowest_plasmon_eV": 10.32, "interband_onset_eV": null, "reflectance_percent": {"450 nm": 61, "550 nm": 67, "633 nm": 71, "650 nm": 72}, "permittivity_at_633_nm": {"ε1": -16, "ε2": 21}, "interband_ε2": {"0.5 eV": 95, "0.75 eV": 62, "1 eV": 48, "1.25 eV": 43, "1.5 eV": 36, "2 eV": 19, "3 eV": 10, "5 eV": 5.6}, "plasmonic_quality_−ε1/ε2_at_633_nm": 0.77, "colour_CIELAB": {"L*": 86, "a*": 1, "b*": 5, "C*": 5}, "sunlight_absorbed_by_an_opaque_piece_percent": 30, "daylight_through_a_10_nm_film_percent": 23, "width_of_hyperbolic_range_eV": 0.0, "absorption_of_a_small_sphere_in_water_um2_per_um3": {"400 to 700 nm": 16, "700 to 1350 nm": 3.3}, "mean_interband_ε2_from_800_to_2500_nm": 53}, "structure": {"cell": {"a": 5.215, "b": 15.314, "c": 5.109, "beta": 119.95}, "sites": [["Y", "2a", 0, 0, 0], ["Au", "4i", 0.3405, 0, 0.6718], ["Au", "8j", 0.1638, 0.3307, 0.8294], ["In", "4h", 0, 0.1603, 0.5]], "relaxed_in": "r²SCAN", "starting_structure": "a calculated one from the Alexandria database"}, "ground_state": {"method": "r²SCAN", "program": "dft", "energy_above_hull_meV_per_atom": 70, "magnetic_order": "none"}, "notes_on_the_results": {"notes": ["The free electrons' plasma energy is 4.92 eV (5.1 at 25° from c, 5.0 at 55° from a and 4.6 along b). The plasmon is given for light polarised in the direction in which the crystal conducts best. With the transitions between bands, the lowest plasmon lies at 10.32 eV, where that polarisation's ε₁ rises through zero and ε₂, with the free electrons' part, is 1.8.", "For light polarised in the direction in which the crystal conducts best, the ε₂ of the transitions between bands is already over 1 at 0.3 eV, the lowest energy that is looked at, so no onset is given. A clear window, in which it stays under 1 just above the plasmon, is looked for only where the plasmon lies under 5 eV.", "At 633 nm, depending on the polarisation, the reflectance runs from 68 to 75%, a contrast of 7 points.", "The absorption of a small sphere of it in water has no strong, clear peak between 0.5 and 5 eV, but rises to 82 μm² per μm³ by 5 eV. The sphere's plasmon needs ε₁ near −3.5 and a small ε₂."]}, "run_times": {"this_property": ["r²SCAN single point with independent-particle optics (9 atoms, 324 k-points, 134 bands, k·p interpolation between the k-points): 6.3 min on 4 vCPUs (Intel Xeon)."]}}